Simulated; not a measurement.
{"formula": "Ag2Au9Zn4", "space_group": "P-3m1", "property": "optical response and colour of a metal", "method": {"name": "r²SCAN", "program": "dft", "known_error": "In our tests on 21 metals, its reflectance near 633 nm missed the measured one by 4 percentage points in the median, but by 19 to 28 in copper, TiN and AuAl₂, and in an earlier test by 38 in VN."}, "notes": ["The spectrum is that of independent particles, without local fields or spin–orbit coupling. The free electrons' damping isn't calculated, but taken as 0.1 eV. The transitions between bands are smeared by 0.1 eV, and their lifetimes, which would smooth peaks and dips, are left out.", "A reflectance is a flat surface's at normal incidence, and the colour is that of its mirror reflection in daylight. They and ε are means over polarisations. The film is free-standing and has that mean ε, and the sunlight is AM1.5G. The sphere is far smaller than the wavelength, and a value for a range is a mean over photon energy.", "r²SCAN puts the filled d bands of Au too high, so any transitions from them begin too low, in a true metal by some tenths of an eV.", "The lowest plasmon is taken as the first energy at which ε₁ rises through zero with an ε₂ under 2, or under 5 if that zero is sharp."], "caution": "The crystal's structure or ground state is in some doubt; see the notes after the results.", "structure": {"cell": {"a": 4.396, "c": 15.719}, "sites": [["Ag", "2d", "1/3", "2/3", 0.2661], ["Au", "1a", 0, 0, 0], ["Au", "2c", 0, 0, 0.1793], ["Au", "2c", 0, 0, 0.3571], ["Au", "2d", "1/3", "2/3", 0.0801], ["Au", "2d", "1/3", "2/3", 0.4504], ["Zn", "2d", "1/3", "2/3", 0.6174], ["Zn", "2d", "1/3", "2/3", 0.8743]], "relaxed_in": "r²SCAN", "starting_structure": "a calculated one from the Alexandria database"}, "values": {"unscreened_plasma_energy_of_free_electrons_eV": 7.06, "least_unscreened_plasma_energy_over_polarisations_eV": 6.41, "polarisation_of_plasmon_and_onset": "across c", "lowest_plasmon_eV": null, "interband_onset_eV": null, "reflectance_percent": {"450 nm": 72, "550 nm": 84, "633 nm": 84, "650 nm": 84}, "permittivity_at_633_nm": {"ε1": -20, "ε2": 9.3}, "interband_ε2": {"0.5 eV": 96, "0.75 eV": 48, "1 eV": 26, "1.25 eV": 17, "1.5 eV": 16, "2 eV": 8.2, "3 eV": 4.2, "5 eV": 4.3}, "plasmonic_quality_−ε1/ε2_at_633_nm": 2.1, "colour_CIELAB": {"L*": 93, "a*": -3, "b*": 8, "C*": 9}, "sunlight_absorbed_by_an_opaque_piece_percent": 17, "daylight_through_a_10_nm_film_percent": 37, "width_of_hyperbolic_range_eV": 0.0, "absorption_of_a_small_sphere_in_water_um2_per_um3": {"400 to 700 nm": 27, "700 to 1350 nm": 1.9}, "mean_interband_ε2_from_800_to_2500_nm": 34}, "ground_state": {"method": "r²SCAN", "program": "dft", "energy_above_hull_meV_per_atom": 64, "magnetic_order": "none"}, "notes_on_the_results": {"notes": ["The free electrons' plasma energy is 7.06 eV (7.4 across c and 6.4 along c). The plasmon is given for light polarised across c, where the crystal conducts best. That polarisation's ε₁ first rises through zero at 6.40 eV, but with an ε₂ of 3.3 that is too damped to count as a plasmon. With such a loss a zero counts only if its width is under a fifth of its energy, and this one's width is more than that energy. That polarisation has no plasmon up to 23 eV.", "Up to 8 eV, the mean ε₂ of the transitions between bands has a local peak of 5.1 at 3.6 eV. For light polarised across c, the ε₂ of the transitions between bands is already over 1 at 0.3 eV, the lowest energy that is looked at, so no onset is given.", "At 633 nm, depending on the polarisation, it reflects 87% across c and 78% along c, a contrast of 9 points.", "The absorption of a small sphere of it in water has no strong, clear peak between 0.5 and 5 eV, but rises to 88 μm² per μm³ by 5 eV. The sphere's plasmon needs ε₁ near −3.5 and a small ε₂.", "From 5.75 eV to 6.39 eV, ε₁ is negative for one polarisation and positive for another. But to count as hyperbolic it has to be larger in size than ε₂ in both, and no such range is 0.05 eV wide. Within that stretch it comes nearest at 6.22 eV, where ε is −0.15 + 3.4i across c and 0.15 + 3.4i along c.", "The remaining notes are on the crystal's structure and ground state.", "The crystal's relaxation moved far from the starting structure."]}, "run_times": {"this_property": ["r²SCAN single point with independent-particle optics (15 atoms, 300 k-points, 210 bands, k·p interpolation between the k-points): 4.0 min on 4 vCPUs (Intel Xeon)."]}}